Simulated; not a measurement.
{"material": "Ga0.75Sc0.25N with Gd on 16.7% of the cation sites, stress-free", "series": ["Wurtzites with 8 Gd on cation sites, in a cell of 48 formula units, stress-free: the host changes", "Ga0.75Sc0.25N with 8 X on cation sites, in a cell of 48 formula units, stress-free: the element X changes", "Ga0.75Sc0.25N with n Gd on cation sites, in a cell of 48 formula units, stress-free: the number n changes"], "method": "Plane-wave PAW DFT in our DFT code, with static nuclei, in a neutral periodic cell of 48 formula units, Ga28Sc12Gd8N48. Structures were searched with the learned potential PET-MAD, which also proposed the steps, and relaxed on r²SCAN+rVV10's forces at the k-point (¼, ¼, ¼). Values in r²SCAN, PBEsol and LDA are each relaxed again in that functional, on its own lattice, and HSE06's are single points on the r²SCAN+rVV10 structures. Energies, gaps and charges are taken on four k-points that include Γ, after a search for lower electronic states, which also tries spin in the main method, and in the others if the gap is narrow. A gap is between the last filled and the first empty level there, a defect's included. The smooth cutoff is centred at 570 eV, or 510 eV in HSE06. The cell's size and c/a are free, and it keeps its hexagonal shape. The cations are in one fixed quasi-random arrangement. The 4f shell of Gd is held in the core. Coordinations are Hoppe's effective ones, with their weighted bond lengths. The dopants' and vacancies' sites aren't searched again in the reversed state, so it can differ in energy. Uniform reversal is a climbing elastic band on which the columns of atoms along c are held in step. The atoms are otherwise free. A barrier is its top over the starting state. That top wasn't tested for a second unstable direction, so a lower way may lie beside it. The polarisation is half the charge that a reversal moves along c, by Berry phases. Those phases, and the images' and the reversed state's energies, are at (¼, ¼, ¼). The steepest slope is the field along c at which the band's own path would run downhill throughout. Nothing is relaxed in a field, so it only estimates the intrinsic coercive field. Real films switch by nuclei and moving walls, at lower fields. The free path holds no atoms, and its barrier depends on the cell's size. It was searched with PET-MAD, on which its way between the saddles rests. The other methods have only the saddle that is highest in the main one.", "known_errors": ["The checks against measurements give mean differences, for r²SCAN+rVV10 unless another method is named. Our marks were set beforehand. A value's is in brackets, and changes between compositions or stresses have to be within 50% of their size, with 80% going the right way.", "The polarisation, against the remanent one of AlScN, AlBN, AlYN, AlGdN, GaScN and ZnMgO films: 7% off on 15 values (mark 10%); the changes are 37% off; 6 of 6 go the right way. This met our marks.", "The steepest slope of a uniform reversal's energy against its polarisation, in stress-free cells, against alloy films' coercive fields: 4.0 times as large on 9 values (mark 50%). This missed our marks. In clamped AlScN it's 6 times. Films switch by nuclei and moving walls.", "That slope's relative changes, against those of coercive fields: the changes are 39% off; 12 of 14 go the right way. This met our marks.", "Barriers have no measured values. Other dopants weren't checked, nor the effects of vacancies.", "VASP's r²SCAN+rVV10 differs by 1% on 6 barriers (of 228 meV per formula unit on average).", "In undoped crystals, on 24 barriers (of 409 meV per formula unit on average), the differences from the RPA are 3% for r²SCAN+rVV10, 4% for r²SCAN, 8% for PBEsol, 4% for LDA and 2% for HSE06.", "The free path is searched twice, the second time harder, and the lower sound one is kept. ", "Our DFT code warns that the Berry phases' mesh is coarse, but 2×2×4 k-points changed 7 polarisations by 0.2% at most.", "Another quasi-random arrangement of the dopants changed 12 uniform barriers by 4% on average, and 19 meV per formula unit at most."], "starting_state": {"r²SCAN+rVV10": {"a_A": 3.395, "c_A": 5.228, "c_over_a": 1.54, "mean_u": 0.3935, "least_and_most_buckling_of_a_column_A": [0.35, 0.69], "volume_per_cation_site_A3": 26.09, "by_element": {"Ga": {"coordination": 3.9, "bond_A": 1.97, "bader_charge_e": 1.62}, "Gd": {"coordination": 4.1, "bond_A": 2.253, "bader_charge_e": 1.89}, "Sc": {"coordination": 4.0, "bond_A": 2.097, "bader_charge_e": 1.89}, "N": {"coordination": 3.7, "bond_A": 2.019, "bader_charge_e": -1.73}}}, "gap_eV": {"r²SCAN+rVV10": 2.51, "HSE06": 3.31}}, "uniform_reversal": {"by the layered hexagonal structure": {"motion": "Each buckled layer flattens, and buckles the other way.", "barrier_meV_per_formula_unit": {"r²SCAN+rVV10": 181.2, "r²SCAN": 190.2, "PBEsol": 158.3, "LDA": 159.5, "HSE06": 187.9}, "polarisation_uC_per_cm2": {"r²SCAN+rVV10": 104.4, "r²SCAN": 104.8, "PBEsol": 104.4, "LDA": 105.6}, "steepest_slope_as_a_field_there_and_back_MV_per_cm": {"r²SCAN+rVV10": [17.4, 18.7], "r²SCAN": [17.8, 19.1], "PBEsol": [15.4, 16.5], "LDA": [15.7, 17.1]}, "reversed_state's_energy_meV_per_formula_unit": {"r²SCAN+rVV10": -4.6, "r²SCAN": -4.7, "PBEsol": -4.5, "LDA": -4.5}, "r²SCAN+rVV10": {"anions'_mean_travel_against_the_cations_A": 1.121, "effective_charge_of_an_anion_over_that_travel_e": -3.03, "images": {"charge_switched_uC_per_cm2": [0.0, 5.9, 14.4, 26.9, 46.2, 73.7, 105.9, 137.5, 164.0, 182.8, 195.0, 203.1, 208.8], "energy_meV_per_formula_unit": [0.0, 6.8, 28.1, 63.2, 110.4, 158.9, 180.4, 159.1, 110.8, 62.6, 25.7, 2.9, -4.6], "largest_force_left_eV_per_A": 0.08}}, "top": {"r²SCAN+rVV10": {"a_A": 3.535, "c_A": 4.685, "c_over_a": 1.325, "mean_u": 0.5017, "least_and_most_buckling_of_a_column_A": [-0.02, 0.01], "volume_per_cation_site_A3": 25.36, "by_element": {"Ga": {"coordination": 3.8, "bond_A": 2.0, "bader_charge_e": 1.63}, "Gd": {"coordination": 4.7, "bond_A": 2.282, "bader_charge_e": 1.88}, "Sc": {"coordination": 4.6, "bond_A": 2.136, "bader_charge_e": 1.9}, "N": {"coordination": 3.9, "bond_A": 2.062, "bader_charge_e": -1.74}}}, "gap_eV": {"r²SCAN+rVV10": 1.61, "HSE06": 2.32}}}}, "lowest_free_path_found": {"search": "PET-MAD relaxed 10 paths, towards 1 reversed state. The one that was kept, by its r²SCAN+rVV10 top, began as the route by the layered hexagonal structure, taken by single columns. It has 19 high summits in PET-MAD, of which r²SCAN+rVV10 refined 1.", "barrier_meV_per_formula_unit": {"r²SCAN+rVV10": 60.2, "r²SCAN": 56.8, "PBEsol": 55.2, "LDA": 58.5, "HSE06": 54.2}, "r²SCAN+rVV10": {"barrier_eV_per_cell": 2.89, "barrier_over_the_lowest_uniform_one": 0.33, "columns_at_the_top": {"under a fifth of the way": 10, "on their way": 1, "over four fifths of the way": 13}}, "top": {"r²SCAN+rVV10": {"a_A": 3.419, "c_A": 5.22, "c_over_a": 1.527, "mean_u": 0.5182, "least_and_most_buckling_of_a_column_A": [-0.68, 0.69], "volume_per_cation_site_A3": 26.43, "by_element": {"Ga": {"coordination": 3.9, "bond_A": 1.966, "bader_charge_e": 1.62}, "Gd": {"coordination": 4.2, "bond_A": 2.268, "bader_charge_e": 1.9}, "Sc": {"coordination": 4.0, "bond_A": 2.096, "bader_charge_e": 1.89}, "N": {"coordination": 3.6, "bond_A": 2.017, "bader_charge_e": -1.73}}}, "gap_eV": {"r²SCAN+rVV10": 2.27, "HSE06": 3.02}}}, "changes": {"from": "GaN with Sc on 25% of the cation sites, stress-free", "the barrier to uniform reversal by the layered hexagonal structure, in meV per formula unit": {"r²SCAN+rVV10": -87.0, "r²SCAN": -88.6, "PBEsol": -90.0, "LDA": -92.6, "HSE06": -88.2, "methods_agree_on_the_sign": "yes"}, "the barrier on the lowest free path found, in meV per formula unit": {"r²SCAN+rVV10": -35.2, "r²SCAN": -33.9, "PBEsol": -33.5, "LDA": -35.9, "HSE06": -33.9, "methods_agree_on_the_sign": "yes"}, "the polarisation that reverses by the layered hexagonal structure, in μC/cm²": {"r²SCAN+rVV10": -17.0, "r²SCAN": -16.3, "PBEsol": -17.1, "LDA": -18.1, "methods_agree_on_the_sign": "yes"}}, "r²SCAN+rVV10_structure_at_the_top_by_the_layered_hexagonal_structure": {"cell_A": [[10.606, 0.0, 0.0], [0.0, 12.247, 0.0], [0.0, 0.0, 9.37]], "fractional_positions": {"Ga": "0.9998 0.0019 0.9809; 0.1651 0.2441 0.9735; 0.9997 0.1583 0.2193; 0.1763 0.4107 0.2180; 0.0007 0.9995 0.4651; 0.9986 0.1531 0.7243; 0.0019 0.4973 0.9826; 0.1645 0.9232 0.2177; 0.0068 0.5036 0.4660; 0.1674 0.7567 0.4710; 0.0012 0.6796 0.7289; 0.1605 0.9200 0.7261; 0.3397 0.1663 0.2177; 0.4951 0.4079 0.2275; 0.5098 0.2503 0.4762; 0.3334 0.5024 0.9725; 0.4948 0.7547 0.9784; 0.4963 0.9217 0.2133; 0.4884 0.7488 0.4671; 0.4937 0.9206 0.7341; 0.8468 0.2428 0.9832; 0.6685 0.1670 0.2094; 0.8339 0.2437 0.4618; 0.6745 0.1616 0.7403; 0.8315 0.7575 0.9772; 0.8329 0.9241 0.2189; 0.6622 0.4935 0.4653; 0.8408 0.9248 0.7322", "Gd": "0.1673 0.2438 0.4632; 0.1645 0.4209 0.7335; 0.0014 0.6671 0.2188; 0.6613 0.0091 0.4742; 0.8415 0.4054 0.7165; 0.6646 0.4952 0.9830; 0.8352 0.7549 0.4790; 0.6599 0.6742 0.7258", "Sc": "0.1613 0.7570 0.9669; 0.3257 0.9996 0.9760; 0.5002 0.2484 0.9743; 0.3322 0.9924 0.4701; 0.3374 0.1613 0.7261; 0.5001 0.4089 0.7131; 0.3331 0.6710 0.2174; 0.3353 0.5034 0.4656; 0.3275 0.6756 0.7204; 0.6708 0.9977 0.9757; 0.8409 0.4040 0.2289; 0.6547 0.6741 0.2244", "N": "0.0003 0.9977 0.2188; 0.1750 0.2449 0.2108; 0.9853 0.1561 0.4560; 0.1622 0.4253 0.4677; 0.0020 0.9985 0.7288; 0.1536 0.2329 0.7289; 0.0043 0.1628 0.9903; 0.1701 0.4177 0.9836; 0.0149 0.4836 0.2218; 0.1759 0.7673 0.2110; 0.0183 0.6641 0.4786; 0.1554 0.9151 0.4701; 0.9978 0.5263 0.7283; 0.1578 0.7624 0.7315; 0.9893 0.6646 0.9724; 0.1552 0.9248 0.9754; 0.3311 0.0054 0.2223; 0.5009 0.2461 0.2157; 0.3606 0.1620 0.4813; 0.5048 0.4083 0.4744; 0.3278 0.9926 0.7255; 0.5161 0.2379 0.7361; 0.3270 0.1686 0.9645; 0.4780 0.4133 0.9676; 0.3379 0.4924 0.2305; 0.4926 0.7644 0.2163; 0.3257 0.6766 0.4682; 0.4898 0.9015 0.4698; 0.3443 0.5091 0.7095; 0.4846 0.7680 0.7310; 0.3347 0.6632 0.9734; 0.4958 0.9130 0.9791; 0.6630 0.0031 0.2159; 0.8359 0.2358 0.2243; 0.6698 0.1884 0.4681; 0.8398 0.4173 0.4628; 0.6652 0.9976 0.7369; 0.8394 0.2208 0.7228; 0.6836 0.1708 0.9820; 0.8530 0.4026 0.9820; 0.6583 0.4904 0.2285; 0.8194 0.7662 0.2227; 0.6434 0.6575 0.4648; 0.8459 0.9305 0.4738; 0.6621 0.4928 0.7210; 0.8463 0.7671 0.7347; 0.6636 0.6820 0.9837; 0.8433 0.9178 0.9788"}}, "run_times": ["one route's r²SCAN+rVV10 relaxations and elastic bands in our DFT code, with starts and steps from PET-MAD (96 atoms): 1,308 s on 8 vCPUs (AMD EPYC).", "a search for paths with PET-MAD, and its r²SCAN+rVV10 saddles in our DFT code, 2 runs (96 atoms): 2,658 to 6,437 s each on 16 vCPUs (AMD EPYC).", "r²SCAN+rVV10 single points in our DFT code, with a search for lower electronic states and Bader charges (96 atoms): 747 s on 16 vCPUs (Intel Xeon).", "the phases, bands and saddle relaxed again in r²SCAN, in our DFT code, with steps from PET-MAD (96 atoms): 826 s on 8 vCPUs (AMD EPYC).", "r²SCAN single points in our DFT code, with a search for lower electronic states (96 atoms): 275 s on 16 vCPUs (AMD EPYC).", "the phases, bands and saddle relaxed again in PBEsol, in our DFT code, with steps from PET-MAD (96 atoms): 619 s on 8 vCPUs (AMD EPYC).", "PBEsol single points in our DFT code, with a search for lower electronic states (96 atoms): 173 s on 16 vCPUs (AMD EPYC).", "the phases, bands and saddle relaxed again in LDA, in our DFT code, with steps from PET-MAD (96 atoms): 662 s on 8 vCPUs (AMD EPYC).", "LDA single points in our DFT code, with a search for lower electronic states (96 atoms): 188 s on 16 vCPUs (AMD EPYC).", "HSE06 single points in our DFT code, with a search for lower electronic states (96 atoms): 46 s on one H200.", "r²SCAN+rVV10 single points in our DFT code, with a search for lower electronic states and Berry phases (96 atoms): 437 s on 16 vCPUs (AMD EPYC).", "r²SCAN single points in our DFT code, with a search for lower electronic states and Berry phases (96 atoms): 428 s on 16 vCPUs (AMD EPYC).", "PBEsol single points in our DFT code, with a search for lower electronic states and Berry phases (96 atoms): 179 s on 16 vCPUs (AMD EPYC).", "LDA single points in our DFT code, with a search for lower electronic states and Berry phases (96 atoms): 206 s on 16 vCPUs (AMD EPYC)."]}